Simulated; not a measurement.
{"formula": "Y8AsP3Se4", "space_group": "R-3m", "property": "relaxed structure and formation energy", "method": {"name": "r²SCAN", "program": "dft", "known_error": "On compounds other than oxides and halides in our tests, it missed measured formation enthalpies by 0.06 eV per atom and volumes by 1.6% on average. Its competing phases and elements may have used any of our builds. Put on one zero, their energies agreed within 0.13 meV per atom in nine of ten, but about one magnetic run in fifty ended in another state."}, "notes": ["A learned potential took the relaxation's first steps, and DFT finished it. No distortion of lower symmetry was looked for, except any that an order of spins or orbitals brings, so the crystal may be unstable against one.", "The hull is built from a list of measured and predicted phases of these elements, in the same method. Most of those were relaxed by a learned potential and then loosely by DFT, which in a few left the potential's cell as it was.", "In our tests the cohesive energies of 22 transition metals missed by 0.4 eV per atom on average, and a compound carries its elements' errors in proportion.", "The states at the Fermi level are averaged over about 0.1 eV.", "A label such as Y1 counts that element's sites, in the structure's order.", "The formation energy is relative to hcp Y (ferromagnetic in r²SCAN, unlike the real metal; the moments lower that metal by about 40 meV per Y atom), black As (not its usual form), black P (measured enthalpies usually start from red P or else from white P, which lies higher) and trigonal Se.", "Our list of phases has no other structure of this formula, so none was compared."], "structure": {"cell": {"a": 8.084, "c": 20.109}, "sites": [["Y", "6c", 0, 0, 0.2575], ["Y", "18h", 0.164, 0.836, 0.5898], ["As", "3a", 0, 0, 0], ["P", "9e", 0.5, 0, 0], ["Se", "3b", 0, 0, 0.5], ["Se", "9d", 0.5, 0, 0.5]], "relaxed_in": "r²SCAN", "before_relaxation": {"source": "a calculated one from the Alexandria database", "space_group": "R-3m", "cell": {"a": 8.099, "c": 20.148}, "sites": [["Y", "6c", 0, 0, 0.2574], ["Y", "18h", 0.164, 0.836, 0.5897], ["As", "3a", 0, 0, 0], ["P", "9e", 0.5, 0, 0], ["Se", "3b", 0, 0, 0.5], ["Se", "9d", 0.5, 0, 0.5]]}}, "values": {"formation_energy_eV_per_atom": -2.031, "energy_above_hull_meV_per_atom": 1, "cohesive_energy_eV_per_atom": 5.54, "band_gap_eV": 0.0, "states_at_fermi_level_per_eV_per_atom": 0.36, "unenhanced_sommerfeld_coefficient_mJ_per_K2_per_mol_of_atoms": 0.84, "density_g_per_cm3": 5.23, "volume_Å3_per_atom": 23.71, "magnetic_order": "none", "dimensions_of_bonding": 3, "is_polar": false, "nearest_neighbours_Å": {"Y–P": 2.78, "Y–As": 2.83, "Y–Se": 2.92}, "neighbours": {"Y1": "3 P at 2.79 Å and 3 Se at 2.96 Å [YP₃Se₃ octahedron, angles 86 to 93°]", "Y2": "2 P at 2.78 Å, 1 As at 2.83 Å and 3 Se (1 at 2.92 and 2 at 2.97 Å) [YP₂AsSe₃ octahedron, angles 86 to 93°]", "As": "6 Y at 2.83 Å", "P": "6 Y (4 at 2.78 and 2 at 2.79 Å)", "Se1": "6 Y at 2.92 Å", "Se2": "6 Y (2 at 2.96 and 4 at 2.97 Å)"}, "shortest_distances_of_other_pairs_Å": {"Y–Y": 3.83}, "lowest_mixture_of_other_formulas": [{"formula": "Y2PSe", "space_group": "R-3m", "share_of_atoms": 0.75, "formation_energy_eV_per_atom": -2.048, "structure_is_by_analogy": true}, {"formula": "Y2AsSe", "space_group": "R-3m", "share_of_atoms": 0.25, "formation_energy_eV_per_atom": -1.984, "structure_is_by_analogy": true}], "energy_above_that_mixture_meV_per_atom": 1}, "notes_on_the_results": {"notes": ["Through its 3 P and 3 Se, Y1 shares edges with 12 Y, and corners with 6 Y (Y–P/Se–Y 180°). Through its 1 As, 2 P and 3 Se, Y2 shares edges with 12 Y, and corners with 6 Y (Y–P/As/Se–Y 180°).", "No lower state came from starting with parallel spins."]}, "run_times": {"relaxation_and_ground_state": ["The learned potential PET-MAD, first guess at the structure, which DFT may not use (16 atoms): 13 s on 4 vCPUs (AMD EPYC).", "r²SCAN single point, 2 runs (16 atoms): 10 s (108 k-points, light settings) and 22 s (3×3×3 k-mesh, spin-polarised) on 4 vCPUs (AMD EPYC).", "r²SCAN single point, 3 runs (16 atoms): from 8 s (108 k-points, spin-polarised, light settings) to 23 s (700 k-points) on 16 vCPUs (AMD EPYC), summing to 40 s.", "r²SCAN relaxation (16 atoms, 5×5×5 k-mesh, 4 steps): 10 s on 16 vCPUs (AMD EPYC).", "r²SCAN single point with band energies (16 atoms, 5×5×5 k-mesh, bands at 65 k-points): 14 s on 16 vCPUs (AMD EPYC).", "Together these used 20 vCPU-minutes."]}}